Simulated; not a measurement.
{"formula": "Nb3Al2N", "space_group": "P4_132", "property": "Raman spectrum", "method": {"name": "harmonic modes at Γ, from force constants by perturbation theory in r²SCAN", "program": "The DFT code, with our own scripts for the modes and their symmetries", "known_error": "In our tests on 8 metals, half of 23 measured Raman lines were met within 2.1%, but three were 13 to 15% off."}, "notes": ["Only a few kinds of bond are examined in naming a mode's motion, so it may also stretch others.", "The lines' areas aren't calculated.", "The k-points can move a metal's low modes far: in our tests a denser mesh raised one by half in one metal, and made a large imaginary one real in another."], "caution": "Some of these results are doubtful; see the notes after them.", "values": {"lines_allowed_by_symmetry": 16, "strongest_line_cm-1": null, "strongest_line_percent_of_area": null, "strongest_line_efficiency_1e-9_per_cm_per_sr": null, "total_efficiency_1e-9_per_cm_per_sr": null, "lines": [{"frequency_cm-1": 145, "symmetry": "T2", "kinetic_energy_and_motion": "Nb 99%"}, {"frequency_cm-1": 173, "symmetry": "E", "kinetic_energy_and_motion": "Nb 74%, Al 24%"}, {"frequency_cm-1": 176, "symmetry": "E", "kinetic_energy_and_motion": "Nb 87%"}, {"frequency_cm-1": 184, "symmetry": "E", "kinetic_energy_and_motion": "Nb 98%"}, {"frequency_cm-1": 190, "symmetry": "T2", "kinetic_energy_and_motion": "Nb 94%"}, {"frequency_cm-1": 204, "symmetry": "A1", "kinetic_energy_and_motion": "Nb 81%, Al 19%"}, {"frequency_cm-1": 223, "symmetry": "E", "kinetic_energy_and_motion": "Al 63%, Nb 36%"}, {"frequency_cm-1": 223, "symmetry": "T2", "kinetic_energy_and_motion": "Nb 94%"}, {"frequency_cm-1": 251, "symmetry": "T2", "kinetic_energy_and_motion": "Nb 92%"}, {"frequency_cm-1": 300, "symmetry": "T2", "kinetic_energy_and_motion": "Al 88%"}, {"frequency_cm-1": 321, "symmetry": "A1", "kinetic_energy_and_motion": "Al 81%, Nb 19%"}, {"frequency_cm-1": 353, "symmetry": "T2", "kinetic_energy_and_motion": "Al 99%"}, {"frequency_cm-1": 389, "symmetry": "T2", "kinetic_energy_and_motion": "Al 97%"}, {"frequency_cm-1": 396, "symmetry": "E", "kinetic_energy_and_motion": "Al 99%"}, {"frequency_cm-1": 517, "symmetry": "T2", "kinetic_energy_and_motion": "N 93%; stretches Nb–N"}, {"frequency_cm-1": 523, "symmetry": "E", "kinetic_energy_and_motion": "N 96%; stretches Nb–N"}], "optical_modes_by_where_symmetry_allows_them": {"Raman": "2A1 + 6E + 8T2", "infrared": "9T1", "neither Raman nor infrared": "4A2"}}, "structure": {"cell": {"a": 7.036}, "sites": [["Nb", "12d", 0.125, 0.2051, 0.4551], ["Al", "8c", 0.0716, 0.0716, 0.0716], ["N", "4a", 0.375, 0.375, 0.375]], "relaxed_in": "r²SCAN", "starting_structure": "a calculated one from the Materials Project"}, "ground_state": {"method": "r²SCAN", "program": "dft", "energy_above_hull_meV_per_atom": 0, "magnetic_order": "none"}, "notes_on_the_results": {"notes": ["In r²SCAN the crystal has no gap, so any laser would be in resonance.", "A separate calculation of its harmonic spectrum, by frozen waves, found no imaginary mode at its own wavevectors."]}, "run_times": {"this_property": ["r²SCAN DFPT Γ-point phonons with their ground state (24 atoms, 256 k-points): 27 min on 16 vCPUs (AMD EPYC)."]}}